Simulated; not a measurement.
{"formula": "CsYSiS4", "space_group": "P2_1", "property": "orbital make-up of the electronic states", "method": {"name": "r²SCAN+rVV10, with Löwdin's projections of the states", "program": "our DFT code", "known_error": "In our tests on 61 crystals, our DFT code and VASP agreed within 0.05 eV on a centre and 1 point on a share nine times in ten, but another choice of orbitals often changes a share by 10 to 60% of itself, and typically moves a centre by 0.1 eV, or by 0.3 for an early metal's d and 0.7 for a metal's p."}, "notes": ["Our DFT code projects the states on free atoms' orbitals, made orthogonal by Löwdin's method, and our own script averages over energy, so counts and shares are approximate.", "A shell's centre is the mean energy of the middle 80% of its filled states, over all its element's atoms, and its marks are the means around their 10% and 90% points. Its count includes its share of the bonds, so a formally empty shell has one too.", "Energies are from the valence-band top, and states are counted down to −17 eV. A shell may have gaps between its marks, so its centre is a mean and needn't be a level. Weight in a distant band can pull a mark far out, and the centre too.", "The shares of the highest filled and the lowest empty state are means over any states that are degenerate with them. Those within 0.3 eV can differ, since a flatter band nearby can outweigh that state.", "The rest of the states lies in shells that aren't named, such as most elements' outer s, or in no orbital, as between the atoms. Most metals' empty p shells aren't projected on, so their neighbours' counts and shares take in part of that weight.", "The empty d shell of Cs isn't projected on, so the other atoms' shares take in part of that weight.", "The d shell of Y is wide enough to take in part of the neighbours' states, so its weight in the filled states can be too high.", "These states are calculated without spin–orbit coupling, which would split Cs 5p.", "The remaining notes are on the crystal's structure and ground state.", "The gap in r²SCAN+rVV10 is typically 20 to 30% too narrow, by our tests."], "structure": {"cell": {"a": 6.327, "b": 6.669, "c": 9.316, "beta": 109.39}, "sites": [["Cs", "2a", 0.23, 0, 0.4369], ["Y", "2a", 0.2696, 0.9752, 0.9552], ["Si", "2a", 0.2909, 0.5126, 0.1657], ["S", "2a", 0.0789, 0.5658, 0.9394], ["S", "2a", 0.098, 0.507, 0.3106], ["S", "2a", 0.4663, 0.246, 0.7932], ["S", "2a", 0.4895, 0.2483, 0.1895]], "relaxed_in": "r²SCAN+rVV10", "starting_structure": "a calculated one from the Open Quantum Materials Database"}, "values": {"filled_shells": {"Cs 5p": {"electrons_per_atom": 6.0, "centre_eV": -7.31, "lower_mark_eV": -7.4, "upper_mark_eV": -6.8}, "Y 4d": {"electrons_per_atom": 1.7, "centre_eV": null, "lower_mark_eV": null, "upper_mark_eV": -0.6}, "Si 3p": {"electrons_per_atom": 2.2, "centre_eV": null, "lower_mark_eV": null, "upper_mark_eV": -2.7}, "S 3p": {"electrons_per_atom": 4.8, "centre_eV": -1.76, "lower_mark_eV": -4.3, "upper_mark_eV": -0.4}}, "shares_within_0.3_eV_of_the_valence_band_top_percent": {"S 3p": 94, "Y 4d": 3, "the rest": 3}, "shares_within_0.3_eV_of_the_conduction_band_bottom_percent": {"Y 4d": 66, "S 3p": 11, "Si 3p": 3, "the rest": 20}, "shares_of_the_highest_filled_state_percent": {"S 3p": 96, "Y 4d": 2, "the rest": 2}, "shares_of_the_lowest_empty_state_percent": {"Y 4d": 65, "S 3p": 12, "Si 3p": 4, "the rest": 19}}, "ground_state": {"method": "r²SCAN+rVV10", "program": "our DFT code", "energy_above_hull_meV_per_atom": 0, "magnetic_order": "none"}, "notes_on_the_results": {"notes": ["Part of Y 4d lies far down, among the s bands, which pull its lower mark down to −11.6 eV, and can pull its centre too, which comes out at −3.05 eV, so neither is given as a value.", "Part of Si 3p lies far down, among the s bands, which pull its lower mark down to −11.9 eV, and can pull its centre too, which comes out at −6.45 eV, so neither is given as a value.", "The highest energy at which Cs 5p holds most of the states is −7.11 eV, and the next band begins 0.85 eV above that."]}, "run_times": {"this_property": ["Our DFT code, r²SCAN+rVV10 single point with density of states (14 atoms, 60 k-points, 630-point k-mesh for the density of states): 73 s on 16 vCPUs (Intel Xeon)."]}}